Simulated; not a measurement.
{"formula": "Ba2AgAu6Sn", "space_group": "C2/m", "property": "Mössbauer parameters", "of": {"nucleus": "197Au"}, "method": {"name": "r²SCAN", "program": "dft", "known_error": "Those of linear gold(I) were 11 to 38% too small, and those of square-planar gold(III) up to 1.9 mm/s off, most of all where the measured one is near zero."}, "notes": ["Spin–orbit coupling is left out, which can move the gradients at and beside Au and Sn. In our tests it moved some heavy elements' by next to nothing, and Bi's in Bi₂Se₃ by over half.", "The line was fitted to shifts from −1.47 to +2.45 mm/s, so one outside that range may be further off."], "structure": {"cell": {"a": 13.399, "b": 5.655, "c": 9.446, "beta": 133.07}, "sites": [["Ba", "4i", 0.2578, 0, 0.8029], ["Ag", "2a", 0, 0, 0], ["Au", "4i", 0.2456, 0, 0.3957], ["Au", "8j", 0.0099, 0.2472, 0.2609], ["Sn", "2d", 0, 0.5, 0.5]], "relaxed_in": "r²SCAN", "starting_structure": "a calculated one from the Alexandria database"}, "values": {"sites": {"Au1": {"isomer_shift_mm_per_s": null, "quadrupole_splitting_mm_per_s": -2.23, "Vzz_1e21_V_per_m2": -21.0, "asymmetry": 0.16, "Vzz_axis": "at 25° to its shortest bond (to Sn)"}, "Au2": {"isomer_shift_mm_per_s": null, "quadrupole_splitting_mm_per_s": -2.22, "Vzz_1e21_V_per_m2": -20.9, "asymmetry": 0.08, "Vzz_axis": "at 32° to its shortest bond (to Sn)"}}}, "ground_state": {"method": "r²SCAN", "program": "dft", "energy_above_hull_meV_per_atom": 80, "magnetic_order": "none"}, "notes_on_the_results": {"notes": ["The parameters are for atoms at rest. Velocities are for the γ ray of 77.3 keV. The splitting has the sign of eQVzz, for the ground level's tabulated quadrupole moment Q of +547 mb (Stone, IAEA, INDC(NDS)-0833, 2021). A site's number counts its element's sites in the structure's order.", "At Au1 the isomer shift comes out as +3.68 mm/s.", "At Au2 the isomer shift comes out as +3.22 mm/s.", "By Löwdin's projections in the DFT code, Au1's d orbitals hold 9.75 electrons, and dxy + dx²−y² − (dxz + dyz)/2 − dz² is +0.04, with z along the axis of Vzz; Au2's d orbitals hold 9.72 electrons, and dxy + dx²−y² − (dxz + dyz)/2 − dz² is +0.05, with z along the axis of Vzz. These counts move charge from anions to cations, so they compare only between sites with like neighbours, and to about 0.03 electron. A positive imbalance makes Vzz more positive, but uneven p orbitals, which aren't counted, often outweigh it.", "The isomer shift is against a source in Pt, from the density at the nucleus by a straight line that is fitted to the measured shifts of 12 sites. It misses those by nearly a fifth of their range, so the shift isn't given as a value."]}, "run_times": {"this_property": ["r²SCAN single point with electric field gradients (10 atoms, 1,440 k-points): 80 s on 16 vCPUs (Intel Xeon).", "r²SCAN single point with electric field gradients on a coarser k-mesh as a check (10 atoms, 768 k-points): 21 s on 16 vCPUs (AMD EPYC).", "r²SCAN single point (10 atoms, 360 k-points): 20 s on 16 vCPUs (AMD EPYC).", "Together these used 32 vCPU-minutes."]}}